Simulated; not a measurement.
{"formula": "Ti2ZnO", "space_group": "Cmcm", "property": "relaxed structure and formation energy", "method": {"name": "r²SCAN", "program": "dft", "known_error": "On compounds other than oxides and halides in our tests, it missed measured formation enthalpies by 0.06 eV per atom and volumes by 1.6% on average. Its competing phases and elements may have used any of our builds. Put on one zero, their energies agreed within 0.13 meV per atom in nine of ten, but about one magnetic run in fifty ended in another state."}, "notes": ["A learned potential took the relaxation's first steps, and DFT finished it. No distortion of lower symmetry was looked for, except any that an order of spins or orbitals brings, so the crystal may be unstable against one.", "The hull is built from a list of measured and predicted phases of these elements, in the same method. Most of those were relaxed by a learned potential and then loosely by DFT, which in a few left the potential's cell as it was.", "In our tests the cohesive energies of 22 transition metals missed by 0.4 eV per atom on average, and a compound carries its elements' errors in proportion.", "The states at the Fermi level are averaged over about 0.1 eV.", "A label such as Ti1 counts that element's sites, in the structure's order.", "The formation energy is relative to ω-Ti (lower in r²SCAN than its usual form), hcp Zn and O₂ molecules.", "Our list of phases has no other structure of this formula, so none was compared."], "caution": "Some of these results are doubtful; see the notes after them.", "values": {"formation_energy_eV_per_atom": -1.469, "energy_above_hull_meV_per_atom": 97, "cohesive_energy_eV_per_atom": 4.89, "band_gap_eV": 0.0, "states_at_fermi_level_per_eV_per_atom": 0.5, "unenhanced_sommerfeld_coefficient_mJ_per_K2_per_mol_of_atoms": 1.17, "density_g_per_cm3": 5.88, "volume_Å3_per_atom": 12.51, "magnetic_order": "antiferromagnetic", "kind_of_order_is_decided_in_this_method": false, "net_moment_μB_per_formula_unit": 0.0, "dimensions_of_bonding": 3, "is_polar": false, "nearest_neighbours_Å": {"Ti–O": 2.05, "Zn–Zn": 2.45}, "neighbours": {"Ti1": "2 O at 2.15 Å (85° apart), 6 Zn (4 at 2.77 and 2 at 2.90 Å) and 7 Ti (2 at 2.91, 4 at 2.94 and 1 at 3.20 Å)", "Ti2": "4 O (2 at 2.05 and 2 at 2.18 Å), 1 Zn at 2.69 Å and 11 Ti at 2.91 to 3.20 Å", "Zn": "4 Zn (2 at 2.45 and 2 at 2.91 Å) and 7 Ti (1 at 2.69, 4 at 2.77 and 2 at 2.90 Å)", "O": "6 Ti (2 at 2.05, 2 at 2.15 and 2 at 2.18 Å) [OTi₆ octahedron, angles 84 to 95°]"}, "lowest_mixture_of_other_formulas": [{"formula": "Ti3Zn3O", "space_group": "Fd-3m", "share_of_atoms": 0.583, "formation_energy_eV_per_atom": -1.032, "structure_is_from": "Alexandria"}, {"formula": "Ti2O", "space_group": "Pnnm", "share_of_atoms": 0.25, "formation_energy_eV_per_atom": -1.986, "structure_is_by_analogy": true}, {"formula": "TiO", "space_group": "P-62m", "share_of_atoms": 0.167, "formation_energy_eV_per_atom": -2.804, "structure_is_from": "the Materials Project"}], "energy_above_that_mixture_meV_per_atom": 97}, "structure": {"cell": {"a": 2.912, "b": 16.799, "c": 4.092}, "sites": [["Ti", "4c", 0, 0.1093, 0.25], ["Ti", "4c", 0, 0.2999, 0.25], ["Zn", "4c", 0, 0.46, 0.25], ["O", "4c", 0, 0.7036, 0.25]], "relaxed_in": "r²SCAN", "before_relaxation": {"source": "a calculated one, made by putting other elements into a structure from the Materials Project or the Crystallography Open Database and relaxing it with the learned potential PET-OMat", "space_group": "Cmcm", "cell": {"a": 2.981, "b": 16.368, "c": 4.196}, "sites": [["Ti", "4c", 0, 0.1096, 0.25], ["Ti", "4c", 0, 0.2924, 0.25], ["Zn", "4c", 0, 0.4586, 0.25], ["O", "4c", 0, 0.6997, 0.25]]}}, "notes_on_the_results": {"notes": ["Through its 2 O, Ti1 shares an edge with 1 Ti, and corners with 8 Ti (Ti–O–Ti 85 to 179°). Through its 4 O, Ti2 shares edges with 5 Ti, and corners with 10 Ti (Ti–O–Ti 84 to 179°). That count leaves out Zn.", "The magnetic order is undecided, since the lowest states are too close to rank with confidence. DFT often gives a metal weak moments that the real one lacks, so this one's may not be real."]}, "run_times": {"relaxation_and_ground_state": ["The learned potential PET-MAD, first guess at the structure, which DFT may not use (8 atoms): 10 s on 4 vCPUs (AMD EPYC).", "r²SCAN single point, 5 runs (8 atoms): from 8 s (384 k-points, light settings) to 21 s (384 k-points, spin-polarised, light settings) on 4 vCPUs, summing to 74 s.", "r²SCAN single point, 4 runs (spin-polarised): from 10 s (16 atoms, 192 k-points, light settings) to 23 s (16 atoms, 480 k-points) on 16 vCPUs (AMD EPYC), summing to 56 s.", "r²SCAN relaxation, 2 runs (spin-polarised): 16 s (8 atoms, 400 k-points, 7 steps) and 20 s (16 atoms, 220 k-points, 5 steps) on 16 vCPUs (AMD EPYC).", "r²SCAN single point, 5 runs (spin-polarised, light settings): from 20 s (16 atoms, 192 k-points) to 1.9 min (32 atoms, 108 k-points) on 16 vCPUs, summing to 4.5 min.", "r²SCAN single point with band energies (16 atoms, 480 k-points, bands at 228 k-points, spin-polarised): 27 s on 16 vCPUs (AMD EPYC).", "Together these used 1.8 vCPU-hours."]}}